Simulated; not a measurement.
{"formula": "Cu2SnS3", "space_group": "Cc", "property": "Bader charges", "method": {"name": "r²SCAN, with Bader's analysis of the density", "program": "our DFT code", "known_error": "In our tests on over 100 crystals, our DFT code's and VASP's mean charges of an element differed by 0.01 e in the median, and by about 0.3 e at most, in perchlorates, where our DFT code's match a calculation with all the electrons."}, "notes": ["A Bader charge is not an oxidation state: in a salt it's usually smaller, and in an alloy it also counts how the atoms share the space.", "Our own script averages the atoms' charges, and gives any maximum of the density on a bond between two like atoms of a non-metal or metalloid to those atoms.", "Electrons between the atoms, as in an electride, count as an atom's unless the density has a maximum there.", "The values leave out spin–orbit coupling.", "The remaining notes are on the crystal's structure and ground state.", "r²SCAN puts Cu's and Ag's filled d levels too high, so such a compound's gap is typically 0.6 to 1.1 eV too narrow, and can close."], "structure": {"cell": {"a": 6.642, "b": 11.503, "c": 6.664, "beta": 109.65}, "sites": [["Cu", "4a", 0, 0.0816, 0], ["Cu", "4a", 0.0091, 0.2478, 0.4991], ["Sn", "4a", 0.0205, 0.4071, 0.0164], ["S", "4a", 0.3707, 0.0904, 0.1166], ["S", "4a", 0.3752, 0.2608, 0.6348], ["S", "4a", 0.4056, 0.4154, 0.135]], "relaxed_in": "r²SCAN", "starting_structure": "a measured one from the Crystallography Open Database"}, "values": {"mean_charges_e": {"Cu": 0.54, "Sn": 1.47, "S": -0.85}, "mean_basin_volumes_Å3": {"Cu": 13.9, "Sn": 19.1, "S": 24.4}}, "ground_state": {"method": "r²SCAN", "program": "our DFT code", "energy_above_hull_meV_per_atom": 19, "magnetic_order": "none"}, "run_times": {"this_property": ["Our DFT code, r²SCAN single point with Bader charges (12 atoms, 448 k-points): 19 s on 16 vCPUs (AMD EPYC)."]}}